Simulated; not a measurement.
{"formula": "TlMgSbCl6", "space_group": "P312", "property": "effective masses", "method": {"name": "r²SCAN+rVV10 without spin–orbit coupling or phonons, as the bare bands' conductivity masses, averaged over each edge's carriers at 300 K", "program": "The DFT code and BoltzTraP2 26.3.1", "known_error": "Without spin–orbit coupling, masses in compounds of Tl, Pb, Bi, Po or At can be far off, and in our tests on two lead chalcogenides were about four times the measured ones or more."}, "notes": ["A carrier's mass is the harmonic mean over directions.", "The distance to the next band is the least at one k-point, among the states within 0.1 eV of the edge.", "Spin–orbit coupling on its heavy atoms can change the masses markedly.", "Coordinates of k are in the reciprocal axes of the conventional cell.", "The remaining notes are on the crystal's structure and ground state.", "Without spin–orbit coupling, the gap in r²SCAN+rVV10 of a halide of Tl or Pb is typically about 10% too narrow.", "With spin–orbit coupling a gap in r²SCAN+rVV10 is usually too narrow, so it needn't be nearer the real one than the gap without."], "values": {"electron_mass_mₑ": 1.1, "electron_masses_by_direction_mₑ": {"in the ab plane": 1.3, "along c": 0.92}, "electron_density_of_states_mass_mₑ": 2.2, "effective_density_of_conduction_states_at_300_K_per_cm3": 8e+19, "conduction_bottom_at": "near k = (0.33, 0.33, 0.11)", "distance_to_the_next_conduction_band_eV": 0.17, "hole_mass_mₑ": 2.1, "hole_masses_by_direction_mₑ": {"in the ab plane": 2.3, "along c": 1.7}, "hole_density_of_states_mass_mₑ": 2.0, "effective_density_of_valence_states_at_300_K_per_cm3": 6.9e+19, "valence_top_at": "Γ", "distance_to_the_next_valence_band_eV": 1.22}, "structure": {"cell": {"a": 6.724, "c": 6.774}, "sites": [["Tl", "1a", 0, 0, 0], ["Mg", "1d", "1/3", "2/3", 0.5], ["Sb", "1f", "2/3", "1/3", 0.5], ["Cl", "6l", 0.0172, 0.3813, 0.7179]], "relaxed_in": "r²SCAN+rVV10", "starting_structure": "a calculated one from the Alexandria database"}, "ground_state": {"method": "r²SCAN+rVV10", "program": "dft", "energy_above_hull_meV_per_atom": 50, "magnetic_order": "none"}, "run_times": {"this_property": ["r²SCAN+rVV10 single point with band energies, 2 runs (9 atoms, 4×4×4 k-mesh): 12 s (bands at 1 k-point) and 23 s (bands at 34 k-points) on 4 vCPUs (Intel Xeon).", "r²SCAN+rVV10 single point with band energies, 4 runs (9 atoms, 4×4×4 k-mesh): from 11 s (bands at 153 k-points) to 19 s (bands at 185 k-points) on 16 vCPUs, summing to 56 s.", "BoltzTraP2, band interpolation and Boltzmann transport (9 atoms, 4 bands, 336 irreducible k-points): 5 s on 4 vCPUs (Intel Xeon).", "Together these used 18 vCPU-minutes."]}}